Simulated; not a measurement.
{"material": "amorphous Ge₅₀Sb₁₃Si₇S₃₀", "nominal_atomic_percent": {"Ge": 50.0, "S": 30.0, "Sb": 13.0, "Si": 7.0}, "how_its_cells_were_made": "A learned potential (a NEP) cooled 6 melts of about 100 atoms (starting temperature 1200 K) at 0.7 K/ps, under 0.3 GPa, and another, PET-MAD, annealed them. VASP, in r²SCAN+rVV10 without spin, then relaxed each glass's atoms and volume at 0 K. The melts were cooled under a load, which was chosen to bring six trial glasses near their measured densities. So fast a quench leaves more disorder than a real glass has, and the composition may really crystallise or unmix.", "cell": "Number 5 of 6. One cell's values scatter about the glass's.", "atoms_in_the_cell": {"Ge": 49, "S": 30, "Sb": 12, "Si": 7}, "structure": {"method": "A learned potential's quench, last relaxed in r²SCAN+rVV10 by our DFT code.", "cubic_cell_side_angstrom": 13.346, "positions_angstrom": {"Ge": [[6.21, 7.44, 0.86], [4.9, 6.24, 12.49], [5.59, 9.76, 1.09], [3.7, 5.4, 5.71], [12.69, 10.13, 7.95], [12.09, 6.92, 2.37], [6.5, 12.43, 4.19], [9.02, 1.84, 6.78], [1.87, 12.65, 8.78], [0.4, 12.55, 2.97], [9.74, 7.57, 2.48], [6.92, 1.86, 11.81], [2.34, 3.7, 0.36], [8.59, 7.66, 0.33], [12.48, 9.45, 5.54], [5.2, 10.93, 8.16], [2.9, 6.05, 0.48], [12.45, 1.17, 0.0], [12.5, 12.13, 0.79], [7.59, 0.44, 8.16], [6.83, 10.26, 3.17], [11.35, 12.32, 8.54], [5.94, 4.21, 11.43], [4.57, 7.72, 10.45], [6.6, 0.25, 0.4], [4.14, 12.75, 9.59], [0.51, 10.07, 3.5], [10.34, 10.53, 5.11], [9.13, 10.21, 9.21], [13.15, 12.87, 10.19], [10.13, 11.32, 1.13], [11.21, 8.87, 9.45], [3.2, 10.17, 1.17], [8.6, 0.24, 3.72], [5.28, 0.59, 2.61], [1.75, 10.18, 8.49], [5.9, 2.97, 3.63], [13.32, 11.11, 12.04], [5.89, 8.72, 4.82], [5.77, 1.3, 9.65], [10.11, 1.83, 0.19], [0.92, 6.8, 12.57], [6.86, 11.95, 6.64], [2.74, 6.67, 2.99], [8.84, 0.08, 1.27], [8.57, 10.16, 6.77], [1.65, 9.3, 12.59], [9.29, 9.91, 3.02], [2.36, 0.2, 12.6]], "S": [[3.32, 3.63, 3.98], [12.85, 1.56, 11.14], [8.77, 5.48, 12.91], [1.25, 5.73, 10.55], [11.09, 6.66, 9.91], [13.17, 6.05, 4.16], [12.85, 8.97, 1.73], [10.19, 3.36, 1.87], [11.75, 3.32, 5.26], [12.41, 3.97, 8.55], [10.56, 6.45, 6.44], [4.52, 3.38, 9.61], [4.15, 6.66, 8.48], [7.56, 8.19, 6.27], [2.98, 11.53, 5.28], [3.61, 2.25, 12.74], [1.22, 1.14, 5.39], [6.64, 3.58, 1.4], [8.33, 2.28, 4.64], [12.04, 9.26, 11.56], [2.65, 9.11, 3.17], [8.61, 5.82, 3.33], [5.86, 4.53, 6.49], [0.53, 6.99, 7.53], [2.21, 4.13, 7.03], [9.1, 3.88, 7.63], [7.15, 5.37, 9.81], [2.68, 9.17, 10.47], [4.24, 1.23, 6.5], [4.0, 12.11, 11.73]], "Sb": [[9.38, 2.51, 11.09], [0.19, 3.04, 1.64], [9.14, 12.89, 10.22], [12.25, 5.31, 0.25], [11.59, 1.08, 6.69], [3.6, 9.42, 6.51], [5.44, 6.53, 3.28], [6.64, 11.17, 12.47], [11.09, 12.94, 4.33], [6.54, 9.52, 9.98], [9.27, 9.96, 12.37], [2.9, 12.75, 1.81]], "Si": [[5.53, 5.0, 8.48], [2.74, 2.6, 5.75], [2.55, 13.22, 6.52], [12.48, 7.12, 5.88], [12.95, 5.91, 9.18], [8.49, 4.6, 1.54], [11.04, 4.39, 6.9]]}}, "density": {"method": "The volume that VASP's r²SCAN+rVV10 gave after the learned potential's quench.", "known_error": "It was about 4% under the measured density in 32 chalcogenide glasses and films.", "g_per_cm3": 4.32}, "thermal_conductivity": {"method": "Calculated by the harmonic theory of Allen and Feldman, in r²SCAN+rVV10 without spin, by our plane-wave PAW DFT code. That relaxed the cell's atoms again at its volume, to 0.003 eV/Å, and found its force constants by perturbation theory, at 300 eV and Γ. They were interpolated to 4×4×4 wavevectors. The long-ranged forces of the Born charges are left out in this cell, and the levels there are smeared by 0.05 eV. A mode's diffusivity sums its couplings to the others by the heat flux, and we gave that sum's delta function a Gaussian's standard deviation of 0.58 meV, which is four spacings of the lower half of the modes. The modes have Bose–Einstein statistics, and the structure is frozen at every temperature. Anharmonicity, the long free paths of sound waves, any electrons' heat and a film's interfaces are left out.", "known_error": "It usually reads low, and it failed its check on changes. For about 35 chalcogenide glasses and films at room temperature, it gave a median of about 0.75 of the measured value, and 0.6 to 1.15 for eight in ten. Most bulk selenides read about 0.7, as did Ge₂Sb₂Te₅, the best-measured film, while one laboratory's films and two Te-rich glasses mostly read high. It followed the changes among bulk Ge–Ga–Se glasses, but among like tellurides it did worse than assuming none. Other temperatures are unchecked, and many such glasses soften or crystallise below 600 K.", "at_300_k_w_per_m_k": 0.248, "along_x_y_and_z_at_300_k_w_per_m_k": [0.255, 0.244, 0.245], "by_temperature_w_per_m_k": {"100 K": 0.21, "150 K": 0.232, "200 K": 0.241, "250 K": 0.245, "300 K": 0.248, "400 K": 0.251, "500 K": 0.252, "600 K": 0.253}, "notes_on_the_results": {"cautions": ["Its response to a field was very uneven, or off by over 10% by the program's estimate, so it was run again without the field."]}}, "run_times": ["r²SCAN+rVV10 relaxation, perturbation theory with a field and Allen–Feldman sums in our DFT code (98 atoms): 620 s on 16 vCPUs (AMD EPYC).", "r²SCAN+rVV10 relaxation, perturbation theory and Allen–Feldman sums in our DFT code (98 atoms): 553 s on 16 vCPUs (AMD EPYC)."]}